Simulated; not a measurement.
{"formula": "ScZrInAl", "space_group": "P4mm", "property": "magnetic ground state among collinear orders", "method": {"name": "r²SCAN", "program": "dft", "known_error": "On metals with no moment on V to Ni or in an f shell in our tests, it told rightly whether a magnet has a net moment or is an antiferromagnet in 4 of 7, gave moments to 7 of 18 that have no magnetic order, and made weak magnets' moments several times too large. Its competing phases and elements may have used any of our builds. Put on one zero, their energies agreed within 0.13 meV per atom in nine of ten, but about one magnetic run in fifty ended in another state."}, "notes": ["The moments are spins alone, and a site's is that within a sphere whose radius is about 0.4 of its atom's shortest bond.", "The polarisation is averaged over about 0.1 eV.", "r²SCAN can give a metal moments that are too large, or that the real one lacks, and can choose the wrong order."], "caution": "Some of these results are doubtful; see the notes after them.", "values": {"magnetic_order": "ferromagnetic", "kind_of_order_is_decided_in_this_method": false, "net_moment_μB_per_formula_unit": 0.53, "magnetisation_T": 0.074, "site_moments_μB": {"Sc": 0.34}, "spin_polarisation_at_fermi_level_percent": 29, "list_of_orders": [{"order": "parallel spins", "energy_meV_per_magnetic_atom": 0}, {"order": "spins opposed in none of the Sc–Sc pairs at 3.07 Å and all at 8.77 Å", "energy_meV_per_magnetic_atom": 0.1}, {"order": "spins opposed in 1/4 of the Sc–Sc pairs at 3.07 Å and none at 8.77 Å", "energy_meV_per_magnetic_atom": 12.8}, {"order": "spins opposed in half of the Sc–Sc pairs at 3.07 Å and all at 8.77 Å", "energy_meV_per_magnetic_atom": 15.4}]}, "structure": {"cell": {"a": 3.073, "c": 8.749}, "sites": [["Sc", "1a", 0, 0, 0], ["Zr", "1a", 0, 0, 0.4671], ["In", "1b", 0.5, 0.5, 0.7344], ["Al", "1b", 0.5, 0.5, 0.2347]], "relaxed_in": "r²SCAN", "starting_structure": "a calculated one from the Alexandria database"}, "ground_state": {"method": "r²SCAN", "program": "dft", "energy_above_hull_meV_per_atom": 67}, "notes_on_the_results": {"notes": ["By their coarse meshes of k-points, the list's energies can be several meV off.", "The magnetic order is undecided, since the lowest states are too close to rank with confidence. One of them has opposed spins and no net moment, and the values are for another.", "This is the lowest state found from eight collinear starts. The list's distances and energies, per Sc, are from rougher runs with fewer k-points, on the structure relaxed from parallel spins. With the full k-points, and relaxed only where that promised a gain, the best other state lies 2.0 meV per Sc higher. The list leaves out further states, from +16.6 up."]}}